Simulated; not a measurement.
{"formula": "KCuS", "space_group": "Pnma", "property": "point defect", "of": {"defect": "Ba on K's site"}, "method": {"name": "r²SCAN+rVV10 supercell at one k-point, searched from several starting structures in PBEsol, corrected for its size, and set against HSE06's band edges", "program": "VASP 6.6.1, with our DFT code for the band edges and the permittivity, and pydefect 0.10.1 for the correction"}, "notes": ["Charges from +1 to −1 were calculated, in a supercell of 48 atoms whose images lie 12.1 Å apart. There, at one mean-value k-point, away from Γ, VASP relaxed ten defect structures with PBEsol, and then, with r²SCAN+rVV10, the best at each charge that the defect held. A relaxation stops, often at its first step in the second functional, once it is predicted to gain under 4 meV more in the first or 8 meV in the second, and that gain is counted. One that runs out of steps may have up to 50 meV left. The size correction (after Kumagai and Oba) uses a static permittivity of 5.1 to 6.7 by axis.", "The remaining notes are on the crystal's structure and ground state.", "A real form can lie above another if it is made at high pressure or temperature. DFT can also misrank two forms, as r²SCAN puts rutile above anatase, and hcp Co above bcc.", "r²SCAN+rVV10 puts Cu's and Ag's filled d levels too high, so such a compound's gap is typically 0.6 to 1.1 eV too narrow, and can close."], "caution": "Some of these results are doubtful; see the notes after them.", "structure": {"cell": {"a": 10.629, "b": 5.224, "c": 6.179}, "sites": [["K", "4c", 0.1556, 0.25, 0.4791], ["Cu", "4a", 0, 0, 0], ["S", "4c", 0.4114, 0.25, 0.7278]], "relaxed_in": "r²SCAN+rVV10", "starting_structure": "a calculated one from the Materials Project"}, "values": {"host_band_gap_eV": 2.94, "stable_charges": [1, 0], "transition_levels": [{"charges": "+1/0", "above_valence_band_eV": 2.66, "below_conduction_band_eV": 0.28, "kind": "probably a shallow donor"}], "formation_energy_with_fermi_level_at_valence_band_top_eV": {"+1": -0.23, "0": 2.43}, "formation_energy_with_fermi_level_in_mid_gap_eV": 1.24, "growth_for_these_energies": {"favours_the_defect": "most", "chemical_potentials_from_elements_at_0_K_eV": {"Ba": -3.65, "K": -1.33}, "in_equilibrium_with": ["the phases into which the crystal would decompose, in its place", "elemental Cu", "solid K₃Cu₄S₄ from the Materials Project", "solid K₃CuS₂ (structure by analogy)", "solid BaS from the Materials Project"]}, "unpaired_electrons": {"+1": 0, "0": 1}}, "ground_state": {"method": "r²SCAN+rVV10", "program": "our DFT code", "energy_above_hull_meV_per_atom": 24, "magnetic_order": "none"}, "notes_on_the_results": {"notes": ["Aligned by the mean electrostatic potential, HSE06's valence-band top lies 0.70 eV below r²SCAN+rVV10's, and its conduction-band bottom 0.34 eV above r²SCAN+rVV10's, whose gap is 1.90 eV with the supercell's settings. Unless it is said below, a deep level stays put while those edges move, so its depth changes by that edge's shift.", "At a charge of 0 the electron has a wide orbital made of the band's own states, so that electron's energy is counted from the conduction-band bottom, and moves with it from r²SCAN to HSE06.", "At a charge of +1, it has 4 S at 3.05 to 3.10 Å and 2 Cu at 3.59 Å, where K had 4 S at 3.12 to 3.16 Å and 2 Cu at 3.63 Å. At a charge of 0, with one unpaired electron, it has 4 S at 3.08 to 3.11 Å and 2 Cu at 3.58 Å, where K had 4 S at 3.12 to 3.16 Å and 2 Cu at 3.63 Å.", "These energies put the crystal 24 meV per atom above its competing phases of other formulas, which is within the functional's error, so it is taken as level with them, which narrows the chemical potentials' range or fixes them.", "The following capture's numbers are only for information, and aren't settled, since a carrier has a wide orbital, which so small a cell confines. At a charge of 0 the defect can capture a hole from the valence-band top, which frees 2.66 eV. The atoms then move, by 1.0 amu^½ Å in mass-weighted distance, and give 0.17 eV to phonons, so the emission peaks at 2.49 eV. Of that relaxation, 0.15 eV is the correction for the cell's size, mostly for the ions' polarisation beyond it. The motion and its forces are only those within the cell. They relax too little within the cell for the phonons' energy to be told from noise, but by a classical estimate the band is 0.22 eV wide at half its height at 300 K. As it came, that energy is 23 meV, for a Huang–Rhys factor of 7.7, which is only for information. The two states' parabolas cross 8.9 eV up, which is the classical barrier to capture without light. Any error in HSE06's gap passes into these energies.", "At a charge of −1 the extra electrons spread widely from each of the search's usual starting structures that settled in PBEsol, whose conduction band lies too low. So four distorted starting structures were relaxed again at a k-point where that band lies 0.40 eV higher. None gave a settled structure with those electrons localised in the gap. A DX centre isn't ruled out.", "With the Fermi level at the valence-band top, the formation energy is 5.66 eV at a charge of −1. By these runs that charge is never stable, and in a larger cell the defect may not keep it.", "With the Fermi level less than 0.23 eV above the valence-band top its energy is below zero, so it would form until it had pushed the Fermi level back.", "The level (+1/0) is probably shallow, since nearly all of its depth is the correction for the cell's size. Only the nearest neighbours are listed, so longer bonds may be left out. HSE06 often makes so wide a gap too narrow, by a few tenths of an eV or, in the widest, by over 2 eV, so levels may lie further from one edge or both than is given, and one just inside the true gap may be missed. The edges' error also passes into the formation energies of charged states, and of those with a shallow or localised carrier.", "The remaining notes are on the crystal's structure and ground state.", "Another structure of this formula, one from Alexandria in space group Cmcm, lies 12 meV per atom below the crystal."], "on_the_method": {"known_error": "Twenty donors' levels were 0.15 eV from measured ones on average, but the seven deeper than 0.1 eV were 0.4 off and the worst 1.4; formation energies were 0.5 eV off for Schottky and Frenkel pairs, nearly all in halides, and a like calculation of neutral oxygen vacancies was 0.8 eV off."}}, "run_times": {"this_property": ["Our DFT code, r²SCAN single point, 2 runs (12 atoms): 11 s (36 k-points) and 14 s (108 k-points) on 4 vCPUs (AMD EPYC).", "Our DFT code, r²SCAN single point with band energies (12 atoms, 36 k-points, bands at 67 k-points): 7 s on 16 vCPUs (AMD EPYC).", "Our DFT code, r²SCAN single point with band energies (12 atoms, 36 k-points, bands at 15 k-points): 12 s on 4 vCPUs (AMD EPYC).", "Our DFT code, HSE06 single point with band energies (12 atoms, 32 k-points, bands at 1 k-point): 89 s on 16 vCPUs (AMD EPYC).", "Our DFT code, r²SCAN single point with band energies (12 atoms, 64 k-points, bands at 4 k-points): 13 s on 4 vCPUs (AMD EPYC).", "Our DFT code, r²SCAN DFPT Γ-point phonons, permittivity and Born charges with their ground state (12 atoms, 48 k-points, further k-points of its own for the field's response): 76 s on 16 vCPUs (AMD EPYC).", "pydefect, finite-size charge corrections, 12 runs: 2 to 3 s each on 4 vCPUs, summing to 25 s.", "Its runs, timed or not, include those on the perfect crystal, and any on an element, but not those behind its hull of competing phases."]}}